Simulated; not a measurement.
{"formula": "TlPO4", "space_group": "Cmcm", "property": "electric field gradients and quadrupole couplings", "method": {"name": "r²SCAN", "program": "dft", "known_error": "In our tests on 74 crystals, 83 quadrupole couplings of various elements lay typically 10% from the measured ones, and within 25% four times in five, though small ones can be far off."}, "notes": ["The gradients are for atoms at rest. Vzz is the tensor's principal value of largest size. A coupling is the size of eQVzz/h, for the isotope's tabulated quadrupole moment Q (Stone, IAEA, INDC(NDS)-0833, 2021). A site's number counts its element's sites in the structure's order.", "Spin–orbit coupling is left out, which can move the gradients at and beside Tl. In our tests it moved some heavy elements' by next to nothing, and Bi's in Bi₂Se₃ by over half.", "We haven't compared a gradient at Tl with measurement, so the known error doesn't cover it.", "The remaining notes are on the crystal's structure and ground state.", "The gap in r²SCAN is typically 20 to 30% too narrow, by our tests."], "caution": "Some of these results are doubtful; see the notes after them.", "structure": {"cell": {"a": 5.441, "b": 8.097, "c": 7.151}, "sites": [["Tl", "4a", 0, 0, 0], ["P", "4c", 0, 0.3546, 0.25], ["O", "8f", 0, 0.2577, 0.0673], ["O", "8g", 0.2335, 0.467, 0.25]], "relaxed_in": "r²SCAN", "starting_structure": "a measured one from the Crystallography Open Database"}, "values": {"sites": {"Tl": {"Vzz_1e21_V_per_m2": -23.4, "asymmetry": 0.54}, "P": {"Vzz_1e21_V_per_m2": -1.18, "asymmetry": 0.28}, "O1": {"Vzz_1e21_V_per_m2": 11.4, "asymmetry": 0.63, "Vzz_axis": "at 20° to its shortest bond (to P)", "isotope": "17O", "quadrupole_coupling_size_MHz": 7.08, "highest_NQR_line_MHz": 1.99}, "O2": {"Vzz_1e21_V_per_m2": -9.18, "asymmetry": 0.95, "Vzz_axis": "at 82° to its shortest bond (to P)", "isotope": "17O", "quadrupole_coupling_size_MHz": 5.68, "highest_NQR_line_MHz": 1.51}}}, "ground_state": {"method": "r²SCAN", "program": "dft", "energy_above_hull_meV_per_atom": 0, "magnetic_order": "none"}, "notes_on_the_results": {"notes": ["By Löwdin's projections, O1's p orbital along the axis of Vzz holds 1.50 electrons, and the two across it 1.78 each on average; O2's p orbital along the axis of Vzz holds 1.83 electrons, and the two across it 1.61 each on average. These counts move charge from anions to cations, so they compare only between sites with like neighbours, and to about 0.03 electron. In our tests such counts followed large changes of a gradient, but not always those of about 10%.", "Where the asymmetry is near 1, Vzz's sign and axis say little."]}, "run_times": {"this_property": ["r²SCAN single point with electric field gradients (12 atoms, 240 k-points): 8 s on 4 vCPUs (AMD EPYC).", "r²SCAN single point (12 atoms, 240 k-points): 11 s on 4 vCPUs (AMD EPYC).", "Together these used 76 vCPU-seconds."]}}